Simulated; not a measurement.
{"formula": "URu2Zn", "space_group": "P4/mmm", "property": "Mössbauer parameters", "of": {"nucleus": "99Ru"}, "method": {"name": "r²SCAN", "program": "dft", "known_error": "In our tests its isomer shifts missed 11 measured ones by 0.06 mm/s on average, of a range of 1.9."}, "notes": ["The parameters are for atoms at rest. Velocities are for the γ ray of 89.4 keV. The coupling is eQVzz, for the excited level's tabulated quadrupole moment Q of +231 mb (Stone, IAEA, INDC(NDS)-0833, 2021).", "The hyperfine field rests on the calculated magnetic order, leaves out its orbital and dipolar parts, which can be as large, and isn't given as a value. In our tests on two oxides, with parallel spins, it was 0.9 and 2.9 times the measured one.", "The isomer shift is against Ru metal, from the density at the nucleus by a straight line that is fitted to the measured shifts of 11 sites. Four of those are complex ions, which we calculated in salts of our own choice. We haven't compared this nucleus's calculated couplings with measured ones.", "Spin–orbit coupling is left out, which can move the gradients at and beside U. In our tests it moved some heavy elements' by next to nothing, and Bi's in Bi₂Se₃ by over half.", "The gradients are those of the magnetic state, whose order, uneven filling of the orbitals or slight distortion can give a site a gradient or an asymmetry that the structure's symmetry forbids.", "The remaining notes are on the crystal's structure and ground state.", "A partly filled 5f shell has several states in r²SCAN, and a calculation can end in one that is up to 0.1 eV per atom above the lowest, with another gap and another ranking of the magnetic orders. In our tests, r²SCAN's volumes for metals with moments on uranium ran from 4% too small to 7% too large.", "DFT can miss strong correlation in the 5f bands of uranium, so the real states at the Fermi level may be quite different.", "r²SCAN can give a metal moments that are too large, or that the real one lacks, and can choose the wrong order."], "caution": "The crystal's structure or ground state is in some doubt; see the notes after the results.", "structure": {"cell": {"a": 4.208, "c": 3.549}, "sites": [["U", "1a", 0, 0, 0], ["Ru", "2e", 0, 0.5, 0.5], ["Zn", "1c", 0.5, 0.5, 0]], "relaxed_in": "r²SCAN", "starting_structure": "a calculated one from the Alexandria database"}, "values": {"sites": {"Ru": {"isomer_shift_mm_per_s": -0.25, "quadrupole_coupling_mm_per_s": -0.76, "Vzz_1e21_V_per_m2": -9.82, "asymmetry": 0.22, "Vzz_axis": "at right angles to c", "contact_hyperfine_field_T": null}}}, "ground_state": {"method": "r²SCAN", "program": "dft", "energy_above_hull_meV_per_atom": 0, "magnetic_order": "ferromagnetic"}, "notes_on_the_results": {"notes": ["At Ru the calculation gives a contact hyperfine field of +5.0 T, counted as positive along the crystal's net spin moment.", "By Löwdin's projections, Ru's d orbitals hold 7.39 electrons, and dxy + dx²−y² − (dxz + dyz)/2 − dz² is −0.06, with z along the axis of Vzz. These counts move charge from anions to cations, so they compare only between sites with like neighbours, and to about 0.03 electron. A positive imbalance makes Vzz more positive, but uneven p orbitals, which aren't counted, often outweigh it.", "The remaining notes are on the crystal's structure and ground state.", "The ground state's moments on uranium are the spins alone, without the orbital moments that spin–orbit coupling brings. The real moments on uranium, and their order, may be quite different, and in many such metals they vanish.", "The moments vanish in a run with spin–orbit coupling, so the magnetic order that is given may exist only without it."]}, "run_times": {"this_property": ["r²SCAN single point with electric field gradients, 2 runs (4 atoms, spin-polarised): 83 s (6,300 k-points) and 2.6 min (15,884 k-points) on 16 vCPUs (Intel Xeon).", "r²SCAN single point (4 atoms, 3,146 k-points, spin-polarised): 1.8 min on 4 vCPUs (Intel Xeon).", "Together these used 70 vCPU-minutes."]}}